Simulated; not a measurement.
{"formula": "PdCuZn6", "space_group": "C2/m", "property": "relaxed structure and formation energy", "method": {"name": "r²SCAN", "program": "dft", "known_error": "On alloys and other crystals with few anions or none in our tests, it missed measured formation enthalpies by 0.05 eV per atom and volumes by 1.5% on average. Its competing phases and elements may have used any of our builds. Put on one zero, their energies agreed within 0.13 meV per atom in nine of ten, but about one magnetic run in fifty ended in another state."}, "notes": ["The hull is built from a list of measured and predicted phases of these elements, in the same method. Most of those were relaxed by a learned potential and then loosely by DFT, which in a few left the potential's cell as it was.", "In our tests the cohesive energies of 22 transition metals missed by 0.4 eV per atom on average, and a compound carries its elements' errors in proportion.", "The states at the Fermi level are averaged over about 0.1 eV.", "A label such as Zn1 counts that element's sites, in the structure's order.", "The formation energy is relative to fcc Pd (ferromagnetic in r²SCAN, unlike the real metal; the moments lower that metal by about 10 meV per Pd atom), fcc Cu and hcp Zn.", "Our list of phases has no other structure of this formula, so none was compared."], "values": {"formation_energy_eV_per_atom": -0.17, "energy_above_hull_meV_per_atom": 72, "cohesive_energy_eV_per_atom": 2.27, "band_gap_eV": 0.0, "states_at_fermi_level_per_eV_per_atom": 0.23, "unenhanced_sommerfeld_coefficient_mJ_per_K2_per_mol_of_atoms": 0.54, "density_g_per_cm3": 8.43, "volume_Å3_per_atom": 13.84, "magnetic_order": "none", "dimensions_of_bonding": 3, "is_polar": false, "nearest_neighbours_Å": {"Cu–Zn": 2.46, "Pd–Zn": 2.58, "Zn–Zn": 2.6}, "neighbours": {"Pd": "10 Zn at 2.58 to 2.81 Å", "Cu": "10 Zn at 2.46 to 3.02 Å", "Zn1": "2 Cu at 2.53 Å, 2 Pd at 2.58 and 2.81 Å and 8 Zn at 2.60 to 2.91 Å [distorted anticuboctahedron]", "Zn2": "10 Zn at 2.60 to 2.91 Å, 1 Cu at 2.73 Å and 1 Pd at 2.77 Å [anticuboctahedron]", "Zn3": "2 Cu at 2.46 and 3.02 Å, 2 Pd at 2.59 Å and 8 Zn at 2.63 to 2.88 Å [distorted anticuboctahedron]"}, "shortest_distances_of_other_pairs_Å": {"Pd–Cu": 3.19}, "lowest_mixture_of_other_formulas": [{"formula": "Pd2Zn11", "space_group": "I-43m", "share_of_atoms": 0.455, "formation_energy_eV_per_atom": -0.261, "structure_is_by_analogy": true}, {"formula": "Cu5Zn8", "space_group": "I-43m", "share_of_atoms": 0.325, "formation_energy_eV_per_atom": -0.126, "structure_is_from": "the Materials Project"}, {"formula": "PdZn3", "space_group": "I4/mmm", "share_of_atoms": 0.22, "formation_energy_eV_per_atom": -0.376, "structure_is_from": "the Materials Project"}], "energy_above_that_mixture_meV_per_atom": 72}, "structure": {"cell": {"a": 11.8, "b": 4.321, "c": 4.703, "beta": 112.56}, "sites": [["Pd", "2a", 0, 0, 0], ["Cu", "2d", 0, 0.5, 0.5], ["Zn", "4i", 0.1209, 0, 0.5886], ["Zn", "4i", 0.2522, 0, 0.1767], ["Zn", "4i", 0.3722, 0, 0.8083]], "relaxed_in": "r²SCAN", "before_relaxation": {"source": "a calculated one from the Alexandria database", "space_group": "C2/m", "cell": {"a": 11.978, "b": 4.409, "c": 4.749, "beta": 112.22}, "sites": [["Pd", "2a", 0, 0, 0], ["Cu", "2d", 0, 0.5, 0.5], ["Zn", "4i", 0.1208, 0, 0.5922], ["Zn", "4i", 0.2506, 0, 0.1888], ["Zn", "4i", 0.3746, 0, 0.822]]}}, "notes_on_the_results": {"notes": ["DFT reaches this structure both by itself and after a learned potential has taken the relaxation's first steps. No distortion of lower symmetry was looked for, except any that an order of spins or orbitals brings, so the crystal may be unstable against one.", "No lower state came from starting with parallel spins."]}, "run_times": {"relaxation_and_ground_state": ["The learned potential PET-MAD, first guess at the structure, which DFT may not use (8 atoms): 14 s on 4 vCPUs (AMD EPYC).", "r²SCAN single point, 5 runs (8 atoms): from 9 s (75 k-points, spin-polarised) to 22 s (320 k-points, spin-polarised, light settings) on 4 vCPUs (AMD EPYC), summing to 74 s.", "r²SCAN single point (8 atoms, 864 k-points): 10 s on 16 vCPUs (AMD EPYC).", "r²SCAN relaxation, 2 runs (8 atoms): 14 s (360 k-points, 8 steps) and 15 s (864 k-points, 5 steps) on 16 vCPUs (AMD EPYC).", "r²SCAN relaxation (8 atoms, 120 k-points, 6 steps): 16 s on 4 vCPUs (AMD EPYC).", "r²SCAN single point with band energies (8 atoms, 400 k-points, bands at 524 k-points): 14 s on 16 vCPUs (AMD EPYC).", "Together these used 21 vCPU-minutes."]}}